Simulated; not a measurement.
{"formula": "CaGeF6", "space_group": "Fm-3m", "property": "Bader charges", "method": {"name": "r²SCAN, with Bader's analysis of the density", "program": "our DFT code", "known_error": "In our tests on over 100 crystals, our DFT code's and VASP's mean charges of an element differed by 0.01 e in the median, and by about 0.3 e at most, in perchlorates, where our DFT code's match a calculation with all the electrons."}, "notes": ["A Bader charge is not an oxidation state: in a salt it's usually smaller, and in an alloy it also counts how the atoms share the space.", "Our own script averages the atoms' charges, and gives any maximum of the density on a bond between two like atoms of a non-metal or metalloid to those atoms.", "The remaining notes are on the crystal's structure and ground state.", "The gap of a halide in r²SCAN is typically 25 to 35% too narrow, by our tests."], "caution": "The crystal's structure or ground state is in some doubt; see the notes after the results.", "structure": {"cell": {"a": 8.081}, "sites": [["Ca", "4a", 0, 0, 0], ["Ge", "4b", 0.5, 0.5, 0.5], ["F", "24e", 0.2776, 0, 0]], "relaxed_in": "r²SCAN", "starting_structure": "a calculated one from the Open Quantum Materials Database"}, "values": {"mean_charges_e": {"Ca": 1.74, "Ge": 2.84, "F": -0.76}, "mean_basin_volumes_Å3": {"Ca": 12.0, "Ge": 5.3, "F": 16.4}}, "ground_state": {"method": "r²SCAN", "program": "our DFT code", "energy_above_hull_meV_per_atom": 7, "magnetic_order": "none"}, "notes_on_the_results": {"notes": ["The basins leave out 12% of the cell, where the density is under 0.001 electrons per bohr³.", "The remaining notes are on the crystal's structure and ground state.", "The crystal lies 7 meV per atom above another structure of this formula, one built by analogy with a form of CaSnF₆, in space group R-3."]}, "run_times": {"this_property": ["Our DFT code, r²SCAN single point with Bader charges (8 atoms, 7×7×7 k-mesh): 8 s on 4 vCPUs (AMD EPYC)."]}}